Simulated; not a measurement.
{"formula": "Mg2RhIrO8", "space_group": "Cmmm", "property": "plasma frequency and Fermi velocity", "method": {"name": "r²SCAN", "program": "The DFT code and BoltzTraP2 26.3.1", "known_error": "In our tests on 28 metals, its plasma frequencies missed the measured ones by 13% in the median and were mostly too high, most of all in the magnets Fe and FeSn, at 1.7 and 2.6 times the measured."}, "notes": ["BoltzTraP2 interpolated the bands from 4852 irreducible k-points. The sums over the Fermi surface are at 300 K, without spin–orbit coupling. The plasma frequency is Drude's, unscreened. All electrons are taken to have one mean free path λ, which isn't calculated. Correlations that make electrons heavier are left out.", "These are the figures of the magnetic order that is given, and can change much with that order.", "The remaining notes are on the crystal's structure and ground state.", "Without a U, r²SCAN can turn an insulating oxide or halide with moments into a metal.", "The magnetic orders were compared without spin–orbit coupling, which is strong on Rh, and can change which is lowest.", "r²SCAN can give a metal moments that are too large, or that the real one lacks, and can choose the wrong order."], "caution": "Some of these results are doubtful; see the notes after them.", "structure": {"cell": {"a": 6.406, "b": 6.575, "c": 6.143}, "sites": [["Mg", "4k", 0, 0, 0.2458], ["Rh", "2b", 0.5, 0, 0], ["Ir", "2c", 0.5, 0, 0.5], ["O", "4g", 0.2116, 0, 0], ["O", "4h", 0.2158, 0, 0.5], ["O", "8n", 0, 0.3124, 0.2559]], "relaxed_in": "r²SCAN", "starting_structure": "a calculated one from the Alexandria database"}, "values": {"plasma_frequency_eV": 0.38, "rms_fermi_velocity_1e5_m_per_s": 1.22, "resistivity_times_mean_free_path_1e-16_ohm_m2": 442, "lowest_plasma_frequency_eV": 0.35, "highest_plasma_frequency_eV": 0.4, "resistivity_times_mean_free_path_along_best_axis_1e-16_ohm_m2": 387, "resistivity_times_mean_free_path_along_worst_axis_1e-16_ohm_m2": 535, "spin_polarisation_of_current_percent": 86}, "ground_state": {"method": "r²SCAN", "program": "dft", "energy_above_hull_meV_per_atom": 100, "magnetic_order": "ferromagnetic", "kind_of_order_is_decided_in_this_method": false}, "notes_on_the_results": {"notes": ["The plasma frequency is 0.40 eV along b, 0.40 along a and 0.35 along c, with a root mean square of 0.38.", "The resistivity times λ is 387 × 10⁻¹⁶ Ω m² along b, 427 along a and 535 along c, with a harmonic mean of 442.", "The mean plasma frequency is 0.37 eV for the majority spin and 0.10 eV for the minority spin, which add in squares. In these sums the two spins have 0.04 and 0.01 states per eV and atom, with root-mean-square velocities of 1.25 and 0.90 × 10⁵ m/s. With one relaxation time, the current's spin polarisation is 86%, in favour of the majority spin.", "In this method it has few carriers, whose number rests on a slight overlap of the bands, so these figures are only rough.", "The remaining notes are on the crystal's structure and ground state.", "The magnetic order is undecided, since the lowest states are too close to rank with confidence."]}, "run_times": {"this_property": ["r²SCAN single point with band energies, 15 runs (12 atoms, 784 k-points, spin-polarised): from 16 s (bands at 111 k-points) to 43 s (bands at 844 k-points) on 16 vCPUs (AMD EPYC), summing to 6.3 min.", "BoltzTraP2, band interpolation and Boltzmann transport, 4 runs (12 atoms, 9 bands): from 3 s (111 irreducible k-points) to 14 s (1,688 irreducible k-points) on 4 vCPUs (Intel Xeon), summing to 26 s.", "BoltzTraP2, band interpolation and Boltzmann transport (12 atoms, 9 bands, 4,852 irreducible k-points): 88 s on 32 vCPUs (Intel Xeon).", "Together these used 2.5 vCPU-hours."]}}